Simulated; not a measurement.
{"formula": "Co2Ge", "space_group": "Pnma", "property": "dilute substitutional solute", "of": {"solute": "P"}, "method": {"name": "r²SCAN supercell, relaxed in a fixed cell and corrected for its strain", "program": "dft", "known_error": "In pure non-magnetic metals, plain r²SCAN missed 22 measured heats of solution by 0.13 eV on average and up to 0.5, 32 changes of volume by 0.6 Å³ and up to 3.8, with transition metals' the worst, and 18 bindings with a vacancy by 0.07 eV and up to 0.2, and all three heats at saturation were 0.3 to 0.7 eV too high; no compound was checked; no magnet was checked in this functional."}, "notes": ["One atom of P took the place of one of Ge or Co in a ferromagnetic supercell of 72 atoms that repeats every 9.5 Å, and the atoms were relaxed in the fixed cell. Each of three unlike sites was calculated.", "An element's sites are numbered in the order in which the structure lists them.", "The remaining notes are on the crystal's structure and ground state.", "r²SCAN puts the magnetic metals Cr, Fe and Co too low in energy beside many of their compounds, so one that has been made can seem unstable, most of all where that element is among its competing phases.", "r²SCAN can give a metal moments that are too large, or that the real one lacks, and can choose the wrong order."], "structure": {"cell": {"a": 4.988, "b": 3.819, "c": 7.144}, "sites": [["Co", "4c", 0.0365, 0.25, 0.2236], ["Co", "4c", 0.1743, 0.25, 0.5624], ["Ge", "4c", 0.2033, 0.25, 0.8954]], "relaxed_in": "r²SCAN", "starting_structure": "a calculated one from the Materials Project"}, "values": {"replaces": "Ge", "heat_of_solution_from_its_element_eV": -1.16, "chemical_potential_of_the_replaced_atom_for_that_heat_from_its_element_eV": -0.21, "heat_of_solution_at_saturation_eV": 0.21, "change_of_volume_Å3_per_solute_atom": -3.2}, "ground_state": {"method": "r²SCAN", "program": "dft", "energy_above_hull_meV_per_atom": 81, "magnetic_order": "ferromagnetic"}, "notes_on_the_results": {"notes": ["Its heat of solution on Ge is −1.16 eV, counted from black P (space group Cmce; measured enthalpies usually start from red P or else from white P, which lies higher), so dissolving it gives off heat. By these energies the host lies above a mixture of other phases, and so can't grow in equilibrium. The conditions that those would set stand in for its growth, with a chemical potential, counted from the element at 0 K, of −0.21 eV for Ge. The heat would be 0.86 eV on Co1 and 1.20 eV on Co2. At saturation the heat on Ge is 0.21 eV, with chemical potentials, counted from the elements at 0 K, of −1.37 eV for P and −0.21 eV for Ge, in equilibrium with elemental Co, solid CoGe (structure by analogy) and solid Co₂P (structure by analogy). That heat depends on how stable solid CoGe and solid Co₂P really are, for which only a predicted structure was used. The higher the heat at saturation, the less dissolves. The host lies 81 meV per atom above its competing phases of other formulas, and is taken as level with them for the chemical potentials, which is a convention: setting them by the host and some of those phases could move a heat by many times that much.", "With the P on Ge, relaxing moves the nearest atoms: 10 Co by between 0.11 Å inwards and 0.03 Å outwards. The P ends 0.05 Å off the site, and as nearest neighbours has 10 Co at 2.21 to 2.71 Å. By the cell's stress and the host's bulk modulus, each atom of P would shrink the crystal by 3.2 Å³, or 28% of a mean atom's volume. The P has next to no moment. It changes the crystal's net moment by −0.35 μB.", "On Co1 the P would change the volume by +5.0 Å³, and has 8 Co at 2.16 to 3.13 Å and 6 Ge at 2.66 to 3.03 Å. On Co2 it would change the volume by +7.9 Å³, and has 8 Co at 2.19 to 3.02 Å and 5 Ge at 2.42 to 3.13 Å.", "No site between the atoms was calculated. Each cell was relaxed again after the P had been pushed 0.3 Å off its place, so that no symmetry could hold it. That gained no more than 0.02 eV. A lower form may still have been missed. Zero-point motion and the entropy of vibrations are left out."]}, "run_times": {"this_property": ["Choice of a supercell: 2 s on 16 vCPUs (AMD EPYC).", "r²SCAN single point (12 atoms, 1,080 k-points, spin-polarised): 2.2 min on 16 vCPUs (AMD EPYC).", "r²SCAN single point, 5 runs (spin-polarised): from 1.7 min (12 atoms, 1,080 k-points) to 17 min (72 atoms, 180 k-points) on 16 vCPUs (AMD EPYC), summing to 53 min.", "r²SCAN relaxation in a fixed cell, 9 runs (72 atoms, 24 k-points, spin-polarised): from 4.0 min (4 steps) to 7.6 min (8 steps) on 16 vCPUs (AMD EPYC), summing to 52 min.", "Together these used 29 vCPU-hours.", "Its runs, timed or not, include those on the perfect crystal, but not any shared ones behind its elements' energies and its competing phases."]}}